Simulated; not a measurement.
{"formula": "Nb5VRu6", "space_group": "Immm", "property": "plasma frequency and Fermi velocity", "method": {"name": "r²SCAN", "program": "The DFT code and BoltzTraP2 26.3.1", "known_error": "In our tests on 28 metals, its plasma frequencies missed the measured ones by 13% in the median and were mostly too high, most of all in the magnets Fe and FeSn, at 1.7 and 2.6 times the measured."}, "notes": ["BoltzTraP2 interpolated the bands from 3526 irreducible k-points. The sums over the Fermi surface are at 300 K, without spin–orbit coupling. The plasma frequency is Drude's, unscreened. All electrons are taken to have one mean free path λ, which isn't calculated. Correlations that make electrons heavier are left out."], "values": {"plasma_frequency_eV": 3.92, "rms_fermi_velocity_1e5_m_per_s": 3.88, "resistivity_times_mean_free_path_1e-16_ohm_m2": 13.9, "lowest_plasma_frequency_eV": 3.33, "highest_plasma_frequency_eV": 4.68, "resistivity_times_mean_free_path_along_best_axis_1e-16_ohm_m2": 9.97, "resistivity_times_mean_free_path_along_worst_axis_1e-16_ohm_m2": 19.1}, "structure": {"cell": {"a": 4.291, "b": 6.862, "c": 12.504}, "sites": [["Nb", "2a", 0, 0, 0], ["Nb", "4i", 0, 0, 0.3177], ["Nb", "4j", 0.5, 0, 0.141], ["V", "2d", 0.5, 0, 0.5], ["Ru", "4h", 0, 0.2076, 0.5], ["Ru", "8l", 0, 0.2774, 0.165]], "relaxed_in": "r²SCAN", "starting_structure": "a calculated one from the Alexandria database"}, "ground_state": {"method": "r²SCAN", "program": "dft", "energy_above_hull_meV_per_atom": 2, "magnetic_order": "none"}, "notes_on_the_results": {"notes": ["The plasma frequency is 4.68 eV along a, 3.63 along c and 3.33 along b, with a root mean square of 3.92. On their own k-mesh, these sums have 0.60 states per eV and atom at the Fermi level.", "The resistivity times λ is 9.97 × 10⁻¹⁶ Ω m² along a, 15.9 along b and 19.1 along c, with a harmonic mean of 13.9."]}, "run_times": {"this_property": ["r²SCAN single point with band energies, 13 runs (12 atoms, 240 k-points): from 9 s (bands at 77 k-points) to 33 s (bands at 320 k-points) on 16 vCPUs (AMD EPYC), summing to 5.1 min.", "BoltzTraP2, band interpolation and Boltzmann transport, 4 runs (12 atoms, 7 bands): from 5 s (77 irreducible k-points) to 14 s (1,268 irreducible k-points) on 4 vCPUs (AMD EPYC), summing to 32 s.", "BoltzTraP2, band interpolation and Boltzmann transport (12 atoms, 7 bands, 3,526 irreducible k-points): 65 s on 32 vCPUs (AMD EPYC).", "Together these used 2.0 vCPU-hours."]}}